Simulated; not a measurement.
{"formula": "YPt5Si", "space_group": "P4/mmm", "property": "optical response and colour of a metal", "method": {"name": "r²SCAN", "program": "dft", "known_error": "In our tests on 21 metals, its reflectance near 633 nm missed the measured one by 4 percentage points in the median, but by 19 to 28 in copper, TiN and AuAl₂, and in an earlier test by 38 in VN."}, "notes": ["The spectrum is that of independent particles, without local fields or spin–orbit coupling. The free electrons' damping isn't calculated, but taken as 0.1 eV. The transitions between bands are smeared by 0.1 eV, and their lifetimes, which would smooth peaks and dips, are left out.", "A reflectance is a flat surface's at normal incidence, and the colour is that of its mirror reflection in daylight. They and ε are means over polarisations. The film is free-standing and has that mean ε, and the sunlight is AM1.5G. The sphere is far smaller than the wavelength, and a value for a range is a mean over photon energy.", "The lowest plasmon is taken as the first energy at which ε₁ rises through zero with an ε₂ under 2, or under 5 if that zero is sharp."], "structure": {"cell": {"a": 4.009, "c": 7.171}, "sites": [["Y", "1a", 0, 0, 0], ["Pt", "1c", 0.5, 0.5, 0], ["Pt", "4i", 0, 0.5, 0.2994], ["Si", "1d", 0.5, 0.5, 0.5]], "relaxed_in": "r²SCAN", "starting_structure": "a calculated one from the Alexandria database"}, "values": {"unscreened_plasma_energy_of_free_electrons_eV": 4.39, "least_unscreened_plasma_energy_over_polarisations_eV": 3.41, "polarisation_of_plasmon_and_onset": "across c", "lowest_plasmon_eV": null, "interband_onset_eV": null, "reflectance_percent": {"450 nm": 62, "550 nm": 56, "633 nm": 56, "650 nm": 56}, "permittivity_at_633_nm": {"ε1": 10, "ε2": 29}, "interband_ε2": {"0.5 eV": 6.1, "0.75 eV": 15, "1 eV": 19, "1.25 eV": 22, "1.5 eV": 26, "2 eV": 29, "3 eV": 19, "5 eV": 9.9}, "colour_CIELAB": {"L*": 80, "a*": 2, "b*": -5, "C*": 5}, "sunlight_absorbed_by_an_opaque_piece_percent": 44, "daylight_through_a_10_nm_film_percent": 15, "width_of_hyperbolic_range_eV": 0.0, "absorption_of_a_small_sphere_in_water_um2_per_um3": {"400 to 700 nm": 9.4, "700 to 1350 nm": 3.8}, "mean_interband_ε2_from_800_to_2500_nm": 18}, "ground_state": {"method": "r²SCAN", "program": "dft", "energy_above_hull_meV_per_atom": 0, "magnetic_order": "none"}, "notes_on_the_results": {"notes": ["The DFT code found the electrons' ground state again for the spectrum, with its own PAW datasets, at the structure that an earlier build had relaxed. The spectrum's ε₁ includes, at each photon energy, the part from the empty bands above those that are summed, and from the atoms' cores where their datasets allow that.", "The free electrons' plasma energy is 4.39 eV (4.8 across c and 3.4 along c). The plasmon is given for light polarised across c, where the crystal conducts best. That polarisation's ε₁ first rises through zero at 0.82 eV, but with an ε₂ of 16 that is too damped to count as a plasmon. That polarisation has no plasmon up to 24 eV.", "Up to 8 eV, the mean ε₂ of the transitions between bands has a local peak of 31 at 2.6 eV. For light polarised across c, the ε₂ of the transitions between bands is already over 1 at 0.3 eV, the lowest energy that is looked at, so no onset is given.", "At 633 nm, depending on the polarisation, it reflects 53% across c and 61% along c, a contrast of 8 points.", "The absorption of a small sphere of it in water has no strong, clear peak between 0.5 and 5 eV, but rises to 50 μm² per μm³ by 5 eV. The sphere's plasmon needs ε₁ near −3.5 and a small ε₂.", "From 5.66 eV to 6.42 eV, ε₁ is negative for one polarisation and positive for another, and that is the widest of several such stretches. But to count as hyperbolic it has to be larger in size than ε₂ in both, and no such range is 0.05 eV wide. Within that stretch it comes nearest at 6.04 eV, where ε is −1.6 + 7.9i across c and 1.3 + 6.6i along c."]}, "run_times": {"this_property": ["r²SCAN single point with independent-particle optics (7 atoms, 486 k-points, 65 empty bands, k·p interpolation between the k-points): 53 s on 16 vCPUs (Intel Xeon)."]}}